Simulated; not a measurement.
{"step": "BCl3* → BCl2* + Cl*", "face": "W(110)", "about": "Part of a network of reactions for the thermal atomic layer deposition of W on itself. The slab was cut from the crystal at rev-vdW-DF2's lattice (a = 3.172 Å), and is 6.7 Å thick, with its lowest 50% of atoms held. In rev-vdW-DF2's tests of this slab with Cl, CO and an adatom, a finer k-mesh than the energies' moved an energy of adsorption by up to 0.04 eV (2.1%), a wider cell (where the site was the same) by 0.010 eV (0.5%), and more held layers by 0.02 eV (0.8%), where the percentages are of those energies' mean size.", "method": "Plane-wave PAW DFT in our DFT code. rev-vdW-DF2 made the structures and vibrations, from starts that learned potentials proposed, and r²SCAN+rVV10, optB88-vdW and RPBE are single points on those structures. optB88-vdW is close kin to rev-vdW-DF2, so their agreement shows little, and RPBE has no dispersion, so it binds large fragments too weakly. A star marks what is adsorbed. Each fragment is alone in its cell on a clean face, where a film that grows is crowded and rough. Energies are electronic, with no zero-point energy unless they say so. The slab is W64, with its lowest 32 atoms held, in a cell of 1.14 nm² by 22.5 Å, with a dipole correction. Its k-mesh is 3×3 for structures and 3×3 for energies, which are extrapolated from a Gaussian smearing of 0.2 eV. Each energy had a search for lower electronic states. rev-vdW-DF2's also tested for a magnet, and the other methods have spin only where it found one. Wavenumbers are with the slab held still, so by the reduced mass the stretch of a bond to one of its atoms is too low, by up to about half where that atom is much the lighter. Reactants and products are each at their lowest found, and apart, from runs that aren't among those timed here. Free molecules and solids were relaxed in rev-vdW-DF2 too, in cells and meshes of their own, and each method has one cutoff for them and the slab. Atoms count as bonded within 1.22 times the sum of their covalent radii plus 0.1 Å, and hollows of different stacking aren't told apart.", "search": "The learned potential PET-MAD began 18 scans and 40 guesses with the bonds half made, and refined the lowest, which it also tried at 24 other places. Another learned potential climbed from 32 copies of the lowest tops. DFT tried 3 of the lowest paths, and a lower one may exist. Moves between sites and conformers are taken to be faster than the step. One calculator jumped between all these structures, which is the likely cause of any warning on its trajectory's energy.", "known_errors": ["Against 15 barriers of small molecules on Ru, Rh, Ir and NiAl, derived from measurements (three are those of functionals that match molecular beams, one of them RPBE), the mean absolute error was 0.41 eV (46% of the mean size) in rev-vdW-DF2, 0.50 (55%) in r²SCAN+rVV10, 0.35 (39%) in optB88-vdW and 0.16 (18%) in RPBE. On average rev-vdW-DF2 put the 7 from the gas 0.56 eV (77%) too low, the 5 splittings on the surface 0.29 eV (31%) too low and the 3 recombinations 0.28 eV (22%) too high. In rev-vdW-DF2, 29 differences between them of over 0.2 eV (0.87 on average) were 58% off, and 86% had the right sign. So rev-vdW-DF2 missed our pass mark (0.2 eV and 25%, with differences under 50% off and 85% right in sign). RPBE met it. Trends between faces are barely tested. No measured case had a halogen, a precursor or a large ligand, or was on Mo or a silicide.", "A random 162 steps were searched again on PET-MAD alone, about three times as hard and from another seed. In rev-vdW-DF2 its top was over 0.1 eV lower (about 14% of a typical barrier) in 24, and that much higher in 11. Only 10 of the lower ones were converged saddles that lead to the products, and those were at most 0.5 eV lower.", "As a test of the program alone, VASP made r²SCAN+rVV10 single points on the same structures for 1099 steps of smaller fragments without spin. Its barriers differed from our DFT code's by a mean 0.004 eV (0.6% of their mean size), and by at most 0.03."], "outcome": "The top is a saddle that was converged on DFT's forces, with a negative curvature along its mode. DFT relaxations from its two sides gave the structures before and after it. Those could stop at 0.05 eV/Å, so either may be a shelf and no true minimum.", "top_above_the_reactants_eV": {"rev-vdW-DF2": 0.11, "r²SCAN+rVV10": 0.12, "optB88-vdW": 0.11, "RPBE": 0.13, "range": "0.02 eV, 17% of their mean size (0.01 eV without RPBE)"}, "top_above_the_free_molecule_eV": {"rev-vdW-DF2": -1.98, "r²SCAN+rVV10": -2.27, "optB88-vdW": -1.89, "RPBE": -0.76, "range": "1.51 eV, 88% of their mean size (0.38 eV without RPBE)", "signs": "agree"}, "reaction_energy_eV": {"rev-vdW-DF2": -0.91, "r²SCAN+rVV10": -1.05, "optB88-vdW": -0.86, "RPBE": -0.81, "range": "0.24 eV, 26% of their mean size (0.19 eV without RPBE)", "signs": "agree"}, "rates": {"about": "By transition-state theory, at kT/h over the highest in free energy of the top and the two sides, with no tunnelling, diffusion or count of equivalent paths. Where two fragments meet, a constant is per site, and is to be multiplied by both coverages. The adsorbate's atoms vibrate harmonically on a rigid slab, with imaginary modes and those under 50 cm⁻¹ raised to that, which understates the entropy of what is loosely bound.", "°C": [200, 300, 400], "forward": {"rev-vdW-DF2_zero_point_change_to_the_top_eV": -0.03, "rev-vdW-DF2_prefactor_over_the_top_at_300_°C_per_s": "9.7e+12", "log10_rate_constant_per_s": {"rev-vdW-DF2": [12.0, 12.2, 12.4], "r²SCAN+rVV10": [12.0, 12.2, 12.3], "optB88-vdW": [12.0, 12.2, 12.4], "RPBE": [11.8, 12.1, 12.2], "range": [0.2, 0.1, 0.2], "range_without_RPBE": [0.0, 0.0, 0.1]}}, "backward": {"rev-vdW-DF2_zero_point_change_to_the_top_eV": -0.01, "rev-vdW-DF2_prefactor_over_the_top_at_300_°C_per_s": "8.1e+12", "log10_rate_constant_per_s": {"rev-vdW-DF2": [2.1, 4.0, 5.4], "r²SCAN+rVV10": [0.6, 2.8, 4.3], "optB88-vdW": [2.6, 4.4, 5.7], "RPBE": [3.0, 4.8, 6.0], "range": [2.4, 2.0, 1.7], "range_without_RPBE": [2.0, 1.6, 1.4]}}, "from_the_gas": {"about": "Of an ideal gas that is trapped at every collision, and then either leaves or takes this step, on 15 sites a nm².", "collisions_per_site_and_s_at_10_Pa": [7500.0, 6800.0, 6300.0], "log10_chance_per_collision": {"rev-vdW-DF2": [0.0, 0.0, 0.0], "r²SCAN+rVV10": [0.0, 0.0, 0.0], "optB88-vdW": [0.0, 0.0, 0.0], "RPBE": [0.0, 0.0, 0.0], "range": [0.0, 0.0, 0.0], "range_without_RPBE": [0.0, 0.0, 0.0]}}}, "in_rev-vdW-DF2": {"apart": {"BCl3*": "Cl to 1 W (×3); B to 3 W", "Cl*": "Cl to 3 W", "BCl2*": "Cl to 2 W; B to 3 W; Cl to 1 W"}, "along_the_path": {"before": {"eV_against_the_top_on_the_structures_mesh": -0.12, "parting_Cl1–B2_Å": 1.89, "bonded": "Cl to 1 W (×3); B to 3 W"}, "top": {"eV_against_the_top_on_the_structures_mesh": 0.0, "parting_Cl1–B2_Å": 2.22, "bonded": "Cl to 1 W (×3); B to 3 W"}, "after": {"eV_against_the_top_on_the_structures_mesh": -0.91, "parting_Cl1–B2_Å": 3.44, "bonded": "Cl to 3 W; B to 3 W; Cl to 1 W (×2)"}}, "at_the_top": {"bonds_to_the_slab_Å": {"Cl1–W(s)": [2.53], "B2–W(s)": [2.31, 2.52, 2.52], "Cl3–W(s)": [2.59], "Cl4–W(s)": [2.59]}, "own_bonds_Å": {"Cl1–B2": 2.22, "B2–Cl3": 1.87, "B2–Cl4": 1.87}, "bader_charge_e": -1.0, "bader_charges_e": {"Cl1": -0.51, "B2": 0.77, "Cl3": -0.63, "Cl4": -0.63}, "work_function_eV": {"clean": 5.02, "with_it": 4.79}, "d_band_centre_of_the_bonded_atoms_when_clean_eV": 0.0, "largest_move_of_a_slab_atom_Å": 0.09, "wavenumbers_cm-1": "262i 61 72 75 162 170 181 194 235 302 581 612", "structure_Å": "Cl1 0.00 0.00 2.45; B2 1.75 -1.22 1.83; Cl3 3.18 -0.36 2.67; Cl4 1.43 -2.86 2.67; W(s) 0.58 -0.38 0.02; W(s) 1.48 -3.00 0.08; W(s) 3.35 -0.36 0.08"}}, "notes": ["No barrier was sought between the gas and its adsorbed state."], "run_times": ["a search for a fragment's poses with the learned potential PET-MAD (68 atoms): 250 s on 16 vCPUs (AMD EPYC).", "a search for a step's saddles with the learned potential PET-MAD (68 atoms): 523 s on 16 vCPUs (AMD EPYC).", "rev-vdW-DF2 search for a saddle and its ends in our DFT code, with the learned potential PET-MAD choosing the steps (68 atoms): 1,070 s on 16 vCPUs (AMD EPYC).", "rev-vdW-DF2 relaxation of a slab in our DFT code (64 atoms): 78 s on 16 vCPUs (Intel Xeon).", "rev-vdW-DF2 single point on a slab in our DFT code, with a search for lower electronic states, 3 runs (64 to 68 atoms): 35 to 481 s each on 16 vCPUs (AMD EPYC, Intel Xeon).", "r²SCAN+rVV10 single point on a slab in our DFT code, with a search for lower electronic states, 2 runs (64 to 68 atoms): 189 to 196 s each on 16 vCPUs (Intel Xeon).", "optB88-vdW single point on a slab in our DFT code, with a search for lower electronic states, 2 runs (64 to 68 atoms): 43 to 75 s each on 16 vCPUs (AMD EPYC).", "RPBE single point on a slab in our DFT code, with a search for lower electronic states, 2 runs (64 to 68 atoms): 36 to 131 s each on 16 vCPUs (AMD EPYC, Intel Xeon).", "searches for saddles and their ends with a learned potential, and not DFT (68 atoms): 15 s on one shared H100.", "rev-vdW-DF2 force constants of an adsorbate by finite differences in our DFT code (68 atoms): 582 s on 16 vCPUs (AMD EPYC)."]}